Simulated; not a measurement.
{"formula": "Zr9Mo4Ru", "space_group": "P6_3/mmc", "property": "Mössbauer parameters", "of": {"nucleus": "99Ru"}, "method": {"name": "r²SCAN", "program": "dft", "known_error": "In our tests its isomer shifts missed 11 measured ones by 0.06 mm/s on average, of a range of 1.9."}, "notes": ["The parameters are for atoms at rest. Velocities are for the γ ray of 89.4 keV. The coupling is eQVzz, for the excited level's tabulated quadrupole moment Q of +231 mb (Stone, IAEA, INDC(NDS)-0833, 2021).", "The isomer shift is against Ru metal, from the density at the nucleus by a straight line that is fitted to the measured shifts of 11 sites. Four of those are complex ions, which we calculated in salts of our own choice. We haven't compared this nucleus's calculated couplings with measured ones."], "values": {"sites": {"Ru": {"isomer_shift_mm_per_s": 0.45, "quadrupole_coupling_mm_per_s": 0.79, "Vzz_1e21_V_per_m2": 10.3, "asymmetry": 0, "Vzz_axis": "along c"}}}, "structure": {"cell": {"a": 8.837, "c": 8.463}, "sites": [["Zr", "6h", 0.5431, 0.0862, 0.25], ["Zr", "12k", 0.1992, 0.3984, 0.0548], ["Mo", "2a", 0, 0, 0], ["Mo", "6h", 0.8908, 0.7816, 0.25], ["Ru", "2c", "1/3", "2/3", 0.25]], "relaxed_in": "r²SCAN", "starting_structure": "a guess, made by putting other elements into another crystal's structure, and relaxing or resizing it with learned potentials"}, "ground_state": {"method": "r²SCAN", "program": "dft", "energy_above_hull_meV_per_atom": 33, "magnetic_order": "none"}, "notes_on_the_results": {"notes": ["By Löwdin's projections, Ru's d orbitals hold 7.54 electrons, and dxy + dx²−y² − (dxz + dyz)/2 − dz² is −0.08, with z along the axis of Vzz. These counts move charge from anions to cations, so they compare only between sites with like neighbours, and to about 0.03 electron. A positive imbalance makes Vzz more positive, but uneven p orbitals, which aren't counted, often outweigh it."]}, "run_times": {"this_property": ["r²SCAN single point with electric field gradients, 2 runs (28 atoms): 18 s (5×5×5 k-mesh) and 43 s (6×6×6 k-mesh) on 16 vCPUs (Intel Xeon).", "r²SCAN single point (28 atoms, 6×6×6 k-mesh): 22 s on 16 vCPUs (AMD EPYC).", "Together these used 22 vCPU-minutes."]}}